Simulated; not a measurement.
{"material": "amorphous Zr₀.₆Tm₀.₄O₁.₅₄N₀.₁₇ on Si", "family": "amorphous insulators on silicon, germanium and other cubic channels", "design": {"channel": "Si", "host": "Zr", "guest": "Tm", "share": 0.4, "nitrogen": 0.1}, "what": "one periodic stack of amorphous Zr₀.₆Tm₀.₄O₁.₅₄N₀.₁₇ and Si(001), with two interfaces", "formula": "Tm16Zr24N8O76Si88", "method": "A stack is periodic, with two abrupt interfaces on Si(001), and has no native oxide, interlayer, hydrogen or fixed charge. The insulator has just enough extra anions to take the electrons of the faces' cut bonds. The insulator was melted and quenched between the faces by the learned potential PET-MAD, with every mass set to 25 u, under restraints that keep the channel whole, its back bonds free of anions, the anions apart and the film unpolarised. Then r²SCAN relaxed it for up to about eight steps at one k-point, with the channel's inner planes held, and lined up the two sides by the potentials at their atoms. The insulator's edges are medians over 6 cells of the glass alone, which PET-MAD quenched and r²SCAN relaxed. They are from PBE0 with 1/ε∞ of exact exchange, in one snapshot of PET-MAD's zero-point and 300 K vibrations. The channel's edges are HSE06's at r²SCAN's lattice, with the valence edge raised as spin–orbit coupling raises r²SCAN's. The code is our DFT code, but for the channel's lattice and spin–orbit shift and the glass's ε∞, which are VASP's.", "check_against_measurements": {"summary": "This method failed its check, against internal photoemission from one group on 12 channels and photoemission from seven groups on silicon. Between channels, a change in the insulator's conduction edge over the channel's valence edge was 0.68 eV off (root mean square), where 0.5 was allowed and predicting no change gives 0.70. A change of insulator was 0.69 eV off for electrons, against 0.64, and 0.87 for holes, against 0.92. Without silica, both were about twice as far off as predicting no change. Against internal photoemission, the conduction edges of insulators other than silica lay 0.5 eV too low on silicon, on average, and 0.5 eV too high on germanium. Barriers for holes were 0.7 eV too high on average, and Al₂O₃'s and HfO₂'s on silicon 0.9 to 2.3 eV too high. Nine of the alloy channels weren't compared, SiGe among them. The channel's gap, which the barrier for electrons subtracts, is unchecked, as are the density, the permittivity and the bonds.", "properties": {}}, "known_limit": "Where our DFT code holds a lanthanide's 4f shell in the core, it uses pslibrary's PAW files with an added f projector. That projector was set by agreement with VASP, so a repeat in VASP isn't wholly independent.", "caveats": ["The potential feels no long-range field, and it sets where the ions near the interface end up, and so the interface's dipole. Melting eight pairs again in r²SCAN moved their mean barriers by up to 0.7 eV, and the standard errors leave that out.", "A stack has a gap if r²SCAN gives it over 0.3 eV at its one k-point. The others are averaged in, and the mean is unsound if they are the majority.", "The learned potential treated Tm as Lu. DFT has Tm with its 4f shell in the core, so the edges leave out any 4f levels.", "By our own rule, a cell is partly crystallised if its cations' strongest Bragg peak is over half a perfect crystal's. Glassy ones have 0.15 to 0.4 of it, and some lie between.", "The hybrid's gaps of these glasses can miss those of real films by about 2 eV either way. Silica's is 9.9 eV against a measured 8.9 (Afanas'ev and Stesmans, 2000)."], "why_null": "On silicon, melts by this potential put the conduction edges of Al₂O₃, AlN and ZrO₂ 0.9 to 1.7 eV below those from internal photoemission, so such melts' barriers are left null where the cations are mostly Al or mostly Zr.", "against_photoemission": "This very pair wasn't compared. In the check's ZrO₂ on Si, the insulator's conduction edge over the channel's valence edge is 0.57 eV below the median of 3 series of measurements (whose values span 1.0 eV), and the barrier for holes is 0.30 eV above the median of 3 series of measurements (whose values span 0.6 eV). Nitrogen moves the valence edge, and this design may miss by another amount.", "this_stack": {"electron_barrier_ev": null, "hole_barrier_ev": null, "r2scan_gap_at_one_k_point_ev": 1.239}, "mean_of_all_stacks": {"electron_barrier_ev": null, "hole_barrier_ev": null, "percent_with_a_gap": 100.0}, "partly_crystallised": false, "strongest_bragg_peak_of_the_cations": 0.45, "mean_atom_of_the_channel_faces": {"bonds_to_insulator_anions": 2.0, "bonds_to_insulator_cations": 0.0, "bonds_along_the_face": 0.0, "share_with_under_four_bonds": 0.0}, "largest_force_left_ev_angstrom": 0.072, "quench_ps": 13.8, "structure_from_learned_potential": {"lattice_angstrom": [[10.88, 0.0, 0.0], [0.0, 10.88, 0.0], [0.0, 0.0, 29.883]], "sites_fractional": [["Si", 0.9773, 0.9773, 0.4505], ["Si", 0.2629, 0.2961, 0.4634], ["Si", 0.0426, 0.5249, 0.4597], ["Si", 0.2316, 0.7466, 0.4477], ["Si", 0.5203, 0.0233, 0.4593], ["Si", 0.7276, 0.2289, 0.4552], ["Si", 0.4736, 0.4889, 0.4621], ["Si", 0.7616, 0.7774, 0.4594], ["Si", 0.1264, 0.3791, 0.4096], ["Si", 0.3675, 0.1323, 0.4162], ["Si", 0.1097, 0.8691, 0.4027], ["Si", 0.3822, 0.6298, 0.4106], ["Si", 0.6122, 0.3747, 0.4142], ["Si", 0.8719, 0.1275, 0.4094], ["Si", 0.623, 0.8796, 0.411], ["Si", 0.8747, 0.6239, 0.4181], ["Si", 0.0006, 0.2512, 0.365], ["Si", 0.2479, 0.0024, 0.3657], ["Si", 0.9877, 0.738, 0.3626], ["Si", 0.255, 0.5031, 0.3647], ["Si", 0.4961, 0.2495, 0.3658], ["Si", 0.749, 0.0011, 0.364], ["Si", 0.5027, 0.7529, 0.3645], ["Si", 0.7474, 0.4989, 0.3691], ["Si", 0.125, 0.125, 0.3186], ["Si", 0.375, 0.375, 0.3186], ["Si", 0.125, 0.625, 0.3186], ["Si", 0.375, 0.875, 0.3186], ["Si", 0.625, 0.125, 0.3186], ["Si", 0.875, 0.375, 0.3186], ["Si", 0.625, 0.625, 0.3186], ["Si", 0.875, 0.875, 0.3186], ["Si", 0.0, 0.0, 0.2731], ["Si", 0.25, 0.25, 0.2731], ["Si", 0.0, 0.5, 0.2731], ["Si", 0.25, 0.75, 0.2731], ["Si", 0.5, 0.0, 0.2731], ["Si", 0.75, 0.25, 0.2731], ["Si", 0.5, 0.5, 0.2731], ["Si", 0.75, 0.75, 0.2731], ["Si", 0.125, 0.375, 0.2275], ["Si", 0.375, 0.125, 0.2275], ["Si", 0.125, 0.875, 0.2275], ["Si", 0.375, 0.625, 0.2275], ["Si", 0.625, 0.375, 0.2275], ["Si", 0.875, 0.125, 0.2275], ["Si", 0.625, 0.875, 0.2275], ["Si", 0.875, 0.625, 0.2275], ["Si", 0.0, 0.25, 0.182], ["Si", 0.25, 0.0, 0.182], ["Si", 0.0, 0.75, 0.182], ["Si", 0.25, 0.5, 0.182], ["Si", 0.5, 0.25, 0.182], ["Si", 0.75, 0.0, 0.182], ["Si", 0.5, 0.75, 0.182], ["Si", 0.75, 0.5, 0.182], ["Si", 0.125, 0.125, 0.1365], ["Si", 0.375, 0.375, 0.1365], ["Si", 0.125, 0.625, 0.1365], ["Si", 0.375, 0.875, 0.1365], ["Si", 0.625, 0.125, 0.1365], ["Si", 0.875, 0.375, 0.1365], ["Si", 0.625, 0.625, 0.1365], ["Si", 0.875, 0.875, 0.1365], ["Si", 0.0064, 0.9985, 0.0892], ["Si", 0.2495, 0.2469, 0.0913], ["Si", 0.9972, 0.5026, 0.0885], ["Si", 0.2473, 0.7488, 0.0898], ["Si", 0.5076, 0.9991, 0.0907], ["Si", 0.749, 0.2476, 0.0892], ["Si", 0.501, 0.4994, 0.0902], ["Si", 0.7531, 0.7479, 0.088], ["Si", 0.1247, 0.3706, 0.046], ["Si", 0.3811, 0.1251, 0.047], ["Si", 0.1301, 0.8737, 0.0402], ["Si", 0.371, 0.6212, 0.045], ["Si", 0.6231, 0.374, 0.0428], ["Si", 0.8837, 0.1263, 0.0441], ["Si", 0.6377, 0.8843, 0.0422], ["Si", 0.8698, 0.6198, 0.0376], ["Si", 0.9867, 0.2691, 0.9969], ["Si", 0.2947, 0.9769, 0.0001], ["Si", 0.9822, 0.767, 0.9946], ["Si", 0.2615, 0.4728, 0.9992], ["Si", 0.4732, 0.2713, 0.9988], ["Si", 0.7901, 0.991, 0.9931], ["Si", 0.4934, 0.7617, 0.0056], ["Si", 0.7614, 0.4641, 0.9906], ["Zr", 0.63, 0.6326, 0.5552], ["N", 0.1369, 0.3114, 0.6928], ["O", 0.9138, 0.822, 0.7736], ["O", 0.4886, 0.7469, 0.5815], ["Zr", 0.9332, 0.7392, 0.6296], ["O", 0.2262, 0.1778, 0.7607], ["O", 0.7428, 0.2686, 0.7562], ["O", 0.6758, 0.9706, 0.7844], ["O", 0.0104, 0.3038, 0.7801], ["O", 0.9758, 0.0829, 0.7365], ["O", 0.332, 0.6389, 0.7925], ["Tm", 0.6867, 0.5711, 0.8108], ["N", 0.0656, 0.7127, 0.8353], ["N", 0.8126, 0.279, 0.8693], ["Zr", 0.1397, 0.6453, 0.8988], ["O", 0.9976, 0.9537, 0.8977], ["Tm", 0.4606, 0.3882, 0.6281], ["O", 0.0541, 0.4603, 0.5084], ["Zr", 0.7859, 0.281, 0.5678], ["O", 0.3959, 0.5117, 0.5783], ["O", 0.2728, 0.8441, 0.4862], ["O", 0.7924, 0.0907, 0.6798], ["O", 0.3739, 0.4338, 0.7521], ["Tm", 0.4422, 0.7156, 0.9049], ["O", 0.4444, 0.7077, 0.6946], ["Tm", 0.1878, 0.3469, 0.9006], ["O", 0.6339, 0.7228, 0.7695], ["O", 0.6024, 0.2675, 0.592], ["O", 0.2523, 0.3699, 0.8289], ["O", 0.1673, 0.9758, 0.8173], ["Zr", 0.7971, 0.4902, 0.6421], ["O", 0.2139, 0.2275, 0.5109], ["Tm", 0.4661, 0.9045, 0.688], ["O", 0.768, 0.735, 0.5948], ["Zr", 0.3999, 0.4935, 0.8287], ["Zr", 0.565, 0.3381, 0.751], ["O", 0.6323, 0.1182, 0.4705], ["O", 0.8005, 0.2994, 0.6416], ["O", 0.135, 0.689, 0.656], ["Zr", 0.2472, 0.1652, 0.6838], ["O", 0.8685, 0.8903, 0.4758], ["O", 0.1648, 0.3969, 0.5917], ["O", 0.6476, 0.5061, 0.7414], ["Tm", 0.4251, 0.9374, 0.5797], ["O", 0.5275, 0.6544, 0.8465], ["O", 0.3074, 0.5191, 0.6628], ["Zr", 0.9431, 0.3795, 0.8392], ["O", 0.0669, 0.2129, 0.862], ["O", 0.8783, 0.3686, 0.9852], ["O", 0.0384, 0.221, 0.9479], ["Zr", 0.304, 0.6165, 0.7262], ["O", 0.1311, 0.0729, 0.6439], ["Tm", 1.0, 0.6518, 0.7685], ["O", 0.7802, 0.0658, 0.9456], ["O", 0.7568, 0.771, 0.8491], ["Zr", 0.4786, 0.0595, 0.9095], ["O", 0.5221, 0.0185, 0.6331], ["Zr", 0.1912, 0.3586, 0.7607], ["Zr", 0.2391, 0.7957, 0.8142], ["Tm", 0.7058, 0.1482, 0.8124], ["O", 0.5139, 0.1762, 0.7772], ["O", 0.5556, 0.5431, 0.5025], ["O", 0.9582, 0.887, 0.5868], ["O", 0.3976, 0.8704, 0.9848], ["Zr", 0.2509, 0.0246, 0.4973], ["O", 0.9627, 0.5559, 0.616], ["Zr", 0.3327, 0.6663, 0.6153], ["O", 0.3237, 0.8549, 0.6357], ["O", 0.5417, 0.6872, 0.9631], ["O", 0.9597, 0.8815, 0.6752], ["O", 0.8791, 0.8726, 0.9837], ["Tm", 0.934, 0.0491, 0.6283], ["O", 0.8797, 0.5257, 0.8042], ["Tm", 0.3613, 0.0739, 0.7959], ["O", 0.7631, 0.0771, 0.586], ["Zr", 0.5907, 0.8395, 0.8201], ["O", 0.1846, 0.5015, 0.9537], ["O", 0.5924, 0.1429, 0.8708], ["O", 0.0543, 0.4713, 0.8807], ["O", 0.1859, 0.767, 0.7433], ["O", 0.3217, 0.2319, 0.6269], ["O", 0.135, 0.5291, 0.7339], ["Tm", 0.8133, 0.9373, 0.7286], ["O", 0.7513, 0.4666, 0.5736], ["Tm", 0.7952, 0.8939, 0.5506], ["O", 0.2865, 0.0457, 0.9513], ["O", 0.6552, 0.8541, 0.6944], ["Tm", 0.899, 0.2611, 0.7129], ["N", 0.3438, 0.4182, 0.4835], ["O", 0.7871, 0.2756, 0.5018], ["O", 0.4124, 0.885, 0.7976], ["Zr", 0.0417, 0.1097, 0.7973], ["N", 0.5674, 0.4047, 0.8274], ["Zr", 0.9107, 0.1268, 0.8983], ["O", 0.5407, 0.2725, 0.6844], ["N", 0.8874, 0.05, 0.8301], ["Tm", 0.1878, 0.9818, 0.8941], ["Tm", 0.1613, 0.8766, 0.6823], ["O", 0.3098, 0.0001, 0.7126], ["O", 0.9322, 0.4467, 0.6905], ["Zr", 0.2252, 0.5002, 0.5387], ["Zr", 0.1662, 0.2081, 0.5822], ["O", 0.1488, 0.6342, 0.4702], ["O", 0.2566, 0.0371, 0.5625], ["N", 0.2599, 0.7953, 0.8851], ["N", 0.6995, 0.7512, 0.5098], ["O", 0.0681, 0.0253, 0.4897], ["Zr", 0.6448, 0.1549, 0.6441], ["O", 0.3201, 0.5459, 0.8871], ["O", 0.3415, 0.0987, 0.8681], ["O", 0.4568, 0.995, 0.5083], ["O", 0.0382, 0.7192, 0.9472], ["O", 0.3627, 0.3665, 0.9808], ["Zr", 0.9164, 0.8524, 0.8422], ["Zr", 0.6382, 0.6671, 0.7032], ["O", 0.5256, 0.8936, 0.8864], ["O", 0.6957, 0.4673, 0.9423], ["O", 0.9826, 0.2042, 0.5828], ["O", 0.5251, 0.216, 0.9509], ["Zr", 0.0999, 0.4805, 0.6595], ["Tm", 0.6348, 0.3315, 0.8962], ["O", 0.8175, 0.6599, 0.6805], ["O", 0.6098, 0.5369, 0.6481], ["O", 0.2131, 0.6625, 0.5662]]}, "structure_after_r2scan": {"lattice_angstrom": [[10.88, 0.0, 0.0], [0.0, 10.88, 0.0], [0.0, 0.0, 29.883]], "sites_fractional": [["Si", 0.9779, 0.9795, 0.4491], ["Si", 0.2629, 0.2974, 0.4637], ["Si", 0.0414, 0.5255, 0.46], ["Si", 0.2298, 0.7478, 0.4497], ["Si", 0.5203, 0.0264, 0.458], ["Si", 0.728, 0.229, 0.4548], ["Si", 0.4719, 0.4896, 0.4626], ["Si", 0.7617, 0.7793, 0.4578], ["Si", 0.1268, 0.3809, 0.4103], ["Si", 0.3693, 0.1359, 0.4153], ["Si", 0.1113, 0.8692, 0.4029], ["Si", 0.3812, 0.6325, 0.412], ["Si", 0.6119, 0.3759, 0.4149], ["Si", 0.8726, 0.1301, 0.4088], ["Si", 0.6223, 0.8811, 0.4106], ["Si", 0.8752, 0.625, 0.4181], ["Si", 0.0024, 0.2531, 0.3646], ["Si", 0.249, 0.0029, 0.3656], ["Si", 0.9888, 0.7384, 0.3625], ["Si", 0.2555, 0.5043, 0.3649], ["Si", 0.4986, 0.2515, 0.3653], ["Si", 0.7495, 0.0018, 0.3636], ["Si", 0.502, 0.7527, 0.3644], ["Si", 0.7477, 0.499, 0.3688], ["Si", 0.125, 0.125, 0.3186], ["Si", 0.375, 0.375, 0.3186], ["Si", 0.125, 0.625, 0.3186], ["Si", 0.375, 0.875, 0.3186], ["Si", 0.625, 0.125, 0.3186], ["Si", 0.875, 0.375, 0.3186], ["Si", 0.625, 0.625, 0.3186], ["Si", 0.875, 0.875, 0.3186], ["Si", 0.0, 0.0, 0.2731], ["Si", 0.25, 0.25, 0.2731], ["Si", 0.0, 0.5, 0.2731], ["Si", 0.25, 0.75, 0.2731], ["Si", 0.5, 0.0, 0.2731], ["Si", 0.75, 0.25, 0.2731], ["Si", 0.5, 0.5, 0.2731], ["Si", 0.75, 0.75, 0.2731], ["Si", 0.125, 0.375, 0.2275], ["Si", 0.375, 0.125, 0.2275], ["Si", 0.125, 0.875, 0.2275], ["Si", 0.375, 0.625, 0.2275], ["Si", 0.625, 0.375, 0.2275], ["Si", 0.875, 0.125, 0.2275], ["Si", 0.625, 0.875, 0.2275], ["Si", 0.875, 0.625, 0.2275], ["Si", 0.0, 0.25, 0.182], ["Si", 0.25, 0.0, 0.182], ["Si", 0.0, 0.75, 0.182], ["Si", 0.25, 0.5, 0.182], ["Si", 0.5, 0.25, 0.182], ["Si", 0.75, 0.0, 0.182], ["Si", 0.5, 0.75, 0.182], ["Si", 0.75, 0.5, 0.182], ["Si", 0.125, 0.125, 0.1365], ["Si", 0.375, 0.375, 0.1365], ["Si", 0.125, 0.625, 0.1365], ["Si", 0.375, 0.875, 0.1365], ["Si", 0.625, 0.125, 0.1365], ["Si", 0.875, 0.375, 0.1365], ["Si", 0.625, 0.625, 0.1365], ["Si", 0.875, 0.875, 0.1365], ["Si", 0.0067, 0.9977, 0.0897], ["Si", 0.2505, 0.2461, 0.0917], ["Si", 0.9979, 0.5014, 0.0889], ["Si", 0.2482, 0.748, 0.0901], ["Si", 0.509, 0.9977, 0.0913], ["Si", 0.75, 0.2468, 0.0897], ["Si", 0.5012, 0.4984, 0.0906], ["Si", 0.7541, 0.7475, 0.0882], ["Si", 0.1256, 0.3696, 0.0465], ["Si", 0.3823, 0.1231, 0.0478], ["Si", 0.1301, 0.8733, 0.0408], ["Si", 0.3712, 0.6192, 0.0456], ["Si", 0.6242, 0.3733, 0.0437], ["Si", 0.8834, 0.1245, 0.0448], ["Si", 0.6378, 0.8832, 0.0425], ["Si", 0.8715, 0.619, 0.0381], ["Si", 0.9875, 0.2668, 0.9984], ["Si", 0.296, 0.9737, 0.0017], ["Si", 0.9833, 0.7667, 0.9957], ["Si", 0.2619, 0.4718, 0.9998], ["Si", 0.4744, 0.2705, 0.0004], ["Si", 0.79, 0.9891, 0.9942], ["Si", 0.4948, 0.7581, 0.0069], ["Si", 0.7641, 0.4634, 0.9925], ["Zr", 0.6312, 0.6363, 0.5535], ["N", 0.1345, 0.3112, 0.6933], ["O", 0.911, 0.8233, 0.7743], ["O", 0.4897, 0.7436, 0.5806], ["Zr", 0.915, 0.7469, 0.628], ["O", 0.2268, 0.1776, 0.7601], ["O", 0.7417, 0.272, 0.7558], ["O", 0.6742, 0.9746, 0.7841], ["O", 0.0102, 0.3032, 0.7811], ["O", 0.9724, 0.0828, 0.737], ["O", 0.3292, 0.6434, 0.7911], ["Tm", 0.6869, 0.5767, 0.8103], ["N", 0.0642, 0.7152, 0.8358], ["N", 0.8112, 0.2789, 0.8694], ["Zr", 0.1409, 0.6447, 0.8994], ["O", 0.9933, 0.9549, 0.8988], ["Tm", 0.4624, 0.387, 0.6271], ["O", 0.0498, 0.4602, 0.5089], ["Zr", 0.7937, 0.2861, 0.567], ["O", 0.3915, 0.5112, 0.5782], ["O", 0.27, 0.8428, 0.4893], ["O", 0.7916, 0.091, 0.6788], ["O", 0.3744, 0.4348, 0.7528], ["Tm", 0.4436, 0.7187, 0.9057], ["O", 0.4412, 0.7096, 0.6926], ["Tm", 0.1897, 0.3429, 0.9006], ["O", 0.63, 0.7276, 0.7685], ["O", 0.6091, 0.2744, 0.5913], ["O", 0.2547, 0.3678, 0.8292], ["O", 0.1675, 0.9803, 0.819], ["Zr", 0.7984, 0.4909, 0.6428], ["O", 0.2145, 0.2276, 0.5109], ["Tm", 0.4661, 0.908, 0.6855], ["O", 0.7575, 0.7518, 0.5945], ["Zr", 0.3999, 0.4983, 0.8277], ["Zr", 0.5639, 0.3404, 0.7492], ["O", 0.6352, 0.117, 0.4714], ["O", 0.8059, 0.3006, 0.6416], ["O", 0.172, 0.6776, 0.6642], ["Zr", 0.2476, 0.1671, 0.6832], ["O", 0.8685, 0.8922, 0.4741], ["O", 0.1593, 0.3988, 0.5924], ["O", 0.6474, 0.509, 0.7411], ["Tm", 0.424, 0.9326, 0.5773], ["O", 0.5248, 0.6609, 0.8454], ["O", 0.3184, 0.5061, 0.6637], ["Zr", 0.9424, 0.3811, 0.8398], ["O", 0.0647, 0.2114, 0.8629], ["O", 0.8802, 0.367, 0.9865], ["O", 0.0384, 0.2179, 0.9491], ["Zr", 0.2976, 0.6184, 0.7241], ["O", 0.1312, 0.0763, 0.6431], ["Tm", 0.0001, 0.6538, 0.7688], ["O", 0.7774, 0.064, 0.9465], ["O", 0.7543, 0.7719, 0.8483], ["Zr", 0.4763, 0.0637, 0.9108], ["O", 0.5239, 0.019, 0.6298], ["Zr", 0.1932, 0.3581, 0.762], ["Zr", 0.2387, 0.7997, 0.8142], ["Tm", 0.7032, 0.1538, 0.8126], ["O", 0.514, 0.182, 0.7778], ["O", 0.555, 0.5416, 0.5034], ["O", 0.953, 0.8932, 0.5853], ["O", 0.395, 0.8638, 0.9866], ["Zr", 0.2485, 0.0257, 0.4969], ["O", 0.9671, 0.5713, 0.6187], ["Zr", 0.3373, 0.6621, 0.6175], ["O", 0.3246, 0.8565, 0.6339], ["O", 0.5444, 0.6871, 0.9638], ["O", 0.9615, 0.8805, 0.674], ["O", 0.8795, 0.8713, 0.9842], ["Tm", 0.9351, 0.0521, 0.6279], ["O", 0.8792, 0.527, 0.8055], ["Tm", 0.3606, 0.0838, 0.7995], ["O", 0.7652, 0.084, 0.5852], ["Zr", 0.5879, 0.8438, 0.8196], ["O", 0.1866, 0.4998, 0.9539], ["O", 0.5858, 0.1487, 0.8704], ["O", 0.0572, 0.47, 0.8805], ["O", 0.178, 0.7717, 0.745], ["O", 0.321, 0.2333, 0.6256], ["O", 0.1344, 0.5262, 0.7359], ["Tm", 0.8113, 0.9392, 0.729], ["O", 0.7619, 0.4732, 0.5742], ["Tm", 0.7935, 0.9057, 0.5473], ["O", 0.2901, 0.0421, 0.9525], ["O", 0.6541, 0.8558, 0.6936], ["Tm", 0.9005, 0.264, 0.7132], ["N", 0.3426, 0.4193, 0.4843], ["O", 0.7884, 0.277, 0.5013], ["O", 0.4103, 0.8941, 0.7989], ["Zr", 0.0389, 0.1096, 0.798], ["N", 0.5675, 0.4104, 0.8279], ["Zr", 0.909, 0.1271, 0.8996], ["O", 0.5409, 0.2693, 0.6835], ["N", 0.8856, 0.0509, 0.8307], ["Tm", 0.1843, 0.9841, 0.8958], ["Tm", 0.1637, 0.8757, 0.682], ["O", 0.3078, 0.0006, 0.7106], ["O", 0.9339, 0.4506, 0.6904], ["Zr", 0.2203, 0.5046, 0.5396], ["Zr", 0.1677, 0.2089, 0.5816], ["O", 0.1469, 0.6353, 0.4724], ["O", 0.2551, 0.0372, 0.5616], ["N", 0.2586, 0.7966, 0.8851], ["N", 0.7009, 0.7541, 0.5087], ["O", 0.0656, 0.0289, 0.4892], ["Zr", 0.6473, 0.1551, 0.6414], ["O", 0.3222, 0.5479, 0.887], ["O", 0.3355, 0.1094, 0.8714], ["O", 0.4553, 0.9965, 0.5066], ["O", 0.0409, 0.7192, 0.9483], ["O", 0.364, 0.3655, 0.9827], ["Zr", 0.9146, 0.8528, 0.8428], ["Zr", 0.6333, 0.6683, 0.7028], ["O", 0.5235, 0.8985, 0.8867], ["O", 0.6998, 0.4671, 0.9438], ["O", 0.9838, 0.2068, 0.582], ["O", 0.5259, 0.2177, 0.952], ["Zr", 0.1048, 0.4793, 0.6597], ["Tm", 0.6336, 0.3349, 0.8971], ["O", 0.8114, 0.662, 0.68], ["O", 0.6108, 0.535, 0.6476], ["O", 0.2088, 0.6621, 0.5706]]}, "definitions": "The barrier for holes is the channel's valence edge less the insulator's, and that for electrons is the insulator's conduction edge less the channel's. By our own rule, the glass's valence edge passes over one filled level for every 20 anions, which in oxides usually puts it 0.2 to 0.7 eV under the highest, and with nitrogen can put it further. Its conduction edge passes over up to as many empty levels that are spread over fewer than ten atoms.", "run_times": ["r²SCAN and HSE06 on the channel's crystal in our DFT code (8 atoms): 26 s on 16 vCPUs (Intel Xeon).", "melt, quench and vibrations of the glass with PET-MAD, 6 runs (95 atoms): 1,301 to 2,140 s each on 4 vCPUs (AMD EPYC, Intel Xeon).", "r²SCAN relaxation of the glass in our DFT code, 6 runs (95 atoms): 173 to 397 s each on 16 vCPUs (AMD EPYC, Intel Xeon).", "levels of the glass in our DFT code, once with HSE06 and twice with dielectric-dependent PBE0, 6 runs (95 atoms): 188 to 353 s each on 16 vCPUs (AMD EPYC, Intel Xeon).", "melt and quench of the insulator on the channel with PET-MAD, 10 runs (212 atoms): 607 to 1,398 s each on 16 vCPUs (AMD EPYC, Intel Xeon).", "r²SCAN relaxation of the stack in our DFT code, 10 runs (212 atoms): 144 to 315 s each on 16 vCPUs (AMD EPYC, Intel Xeon)."]}